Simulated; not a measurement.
{"formula": "Ca2LaAgTe4", "space_group": "P2/m", "property": "phonon spectrum", "method": {"name": "harmonic phonons by finite displacements in r²SCAN+rVV10", "program": "Our DFT code for the forces and phonopy 4.13 for the interpolation, with our own scripts for the force constants and sums", "known_error": "In our tests of r²SCAN, 11 of 136 crystals with a measured structure had an imaginary mode, and in 7 crystals whose lowest mode was at 20i to 73i cm⁻¹, VASP's lay within 9 cm⁻¹ of it."}, "notes": ["The force constants are from frozen waves at 8 distinct wavevectors, on a superlattice that is at least 9 Å across.", "The LO–TO splitting is from Born charges and ε∞ found by perturbation theory in our DFT code with r²SCAN.", "The optical frequencies at Γ are without the shift of the longitudinal modes.", "The zone's boundary is listed only where a wave doubles the cell.", "The dispersion's lines are in the reciprocal axes of the conventional cell, and run from Γ up to the wave that doubles the primitive cell. A point with * is interpolated, which is least sure for the lowest branches, and can make a real mode imaginary. At ζ = 0 the longitudinal modes have their shift for that direction. On a superlattice under 10 Å across, a low mode with * can be off by half or more, as one was in our test of HfVGe.", "A negative frequency is an imaginary one.", "Wavevectors q are in the reciprocal axes of the conventional cell.", "The values leave out spin–orbit coupling.", "The remaining notes are on the crystal's structure and ground state.", "r²SCAN+rVV10 puts Cu's and Ag's filled d levels too high, so such a compound's gap is typically 0.6 to 1.1 eV too narrow, and can close."], "caution": "Some of these results are doubtful; see the notes after them.", "structure": {"cell": {"a": 7.672, "b": 4.517, "c": 7.808, "beta": 109.72}, "sites": [["Ag", "1a", 0, 0, 0], ["Ca", "1f", 0, 0.5, 0.5], ["Ca", "1g", 0.5, 0, 0.5], ["La", "1e", 0.5, 0.5, 0], ["Te", "2m", 0.2451, 0, 0.746], ["Te", "2n", 0.2413, 0.5, 0.2444]], "relaxed_in": "r²SCAN+rVV10", "starting_structure": "a calculated one from the Alexandria database"}, "values": {"has_imaginary_modes": true, "most_imaginary_frequency_cm-1": -24, "most_imaginary_at": "q = (1/2, 1/2, 1/2)", "highest_frequency_cm-1": 226, "optical_frequencies_at_gamma_cm-1": [-18, -9, 23, 50, 56, 61, 65, 69, 103, 105, 107, 107, 116, 131, 136, 144, 155, 169, 174, 185, 208], "highest_longitudinal_frequency_at_gamma_cm-1": 226, "frequencies_at_zone_boundary_cm-1": {"q = (1/2, 1/2, 1/2)": [-24, 14, 30, 36, 53, 58, 60, 60, 65, 76, 76, 102, 105, 105, 111, 118, 132, 142, 146, 156, 173, 174, 190, 206], "q = (0, 1/2, 0)": [-22, 18, 33, 42, 58, 65, 66, 68, 69, 80, 82, 94, 106, 111, 117, 122, 125, 145, 148, 163, 173, 175, 183, 188], "q = (1/2, 1/2, 0)": [-21, 21, 34, 48, 58, 59, 75, 76, 77, 81, 83, 93, 96, 103, 103, 125, 136, 143, 145, 153, 172, 174, 181, 196], "q = (0, 1/2, 1/2)": [-21, 20, 36, 52, 52, 64, 73, 74, 77, 79, 85, 92, 92, 106, 108, 121, 133, 138, 146, 166, 170, 176, 184, 188], "q = (1/2, 0, 1/2)": [-4, 6, 23, 24, 33, 51, 51, 52, 60, 67, 83, 95, 106, 107, 122, 125, 136, 139, 144, 164, 168, 169, 190, 190], "q = (0, 0, 1/2)": [2, 7, 27, 37, 39, 52, 56, 69, 74, 75, 76, 80, 96, 96, 97, 122, 131, 144, 152, 163, 169, 175, 185, 226], "q = (1/2, 0, 0)": [10, 16, 29, 33, 37, 57, 65, 66, 70, 72, 77, 81, 87, 95, 108, 121, 124, 144, 147, 169, 170, 178, 198, 206]}, "dispersion_cm-1": {"(ζ, 0, 0)": {"ζ = 0": [-9, -9, 0, 0, 0, 24, 56, 57, 61, 65, 70, 103, 105, 107, 107, 116, 131, 138, 144, 168, 169, 185, 198, 211], "ζ = 1/8*": [-6, -4, 11, 13, 20, 26, 54, 59, 63, 65, 71, 99, 101, 104, 113, 117, 128, 140, 144, 168, 169, 184, 198, 210], "ζ = 1/4*": [3, 10, 19, 24, 31, 41, 52, 62, 66, 66, 74, 91, 98, 101, 115, 117, 124, 143, 144, 169, 169, 182, 198, 208], "ζ = 3/8*": [8, 15, 26, 31, 35, 54, 57, 67, 67, 68, 76, 84, 92, 97, 110, 120, 124, 144, 146, 169, 169, 180, 199, 206], "ζ = 1/2": [10, 16, 29, 33, 37, 57, 65, 66, 70, 72, 77, 81, 87, 95, 108, 121, 124, 144, 147, 169, 170, 178, 198, 206]}, "(0, ζ, 0)": {"ζ = 0": [-18, 0, 0, 0, 11, 23, 50, 61, 62, 65, 69, 103, 105, 107, 113, 116, 131, 136, 153, 155, 174, 185, 202, 208], "ζ = 1/8*": [-16, 16, 20, 20, 25, 38, 50, 63, 65, 69, 72, 97, 101, 104, 117, 119, 133, 134, 155, 156, 173, 181, 201, 204], "ζ = 1/4*": [-17, 20, 29, 32, 39, 57, 62, 70, 71, 74, 82, 93, 96, 96, 118, 121, 130, 140, 153, 163, 172, 173, 196, 197], "ζ = 3/8*": [-20, 18, 32, 40, 51, 62, 71, 72, 72, 73, 88, 90, 95, 112, 120, 120, 123, 146, 148, 165, 169, 174, 187, 191], "ζ = 1/2": [-22, 18, 33, 42, 58, 65, 66, 68, 69, 80, 82, 94, 106, 111, 117, 122, 125, 145, 148, 163, 173, 175, 183, 188]}, "(0, 0, ζ)": {"ζ = 0": [-17, -9, 0, 0, 0, 25, 51, 56, 61, 65, 74, 103, 105, 107, 107, 122, 131, 144, 149, 157, 169, 176, 195, 226], "ζ = 1/8*": [-14, -7, 13, 14, 19, 27, 51, 54, 63, 65, 75, 99, 101, 104, 113, 122, 129, 144, 151, 158, 169, 176, 194, 226], "ζ = 1/4*": [-10, -3, 24, 26, 28, 43, 51, 53, 66, 68, 78, 91, 98, 101, 115, 118, 128, 144, 153, 159, 169, 176, 190, 226], "ζ = 3/8*": [-5, 6, 26, 34, 37, 51, 55, 61, 68, 73, 80, 84, 95, 97, 105, 120, 130, 144, 153, 162, 169, 175, 187, 226], "ζ = 1/2": [2, 7, 27, 37, 39, 52, 56, 69, 74, 75, 76, 80, 96, 96, 97, 122, 131, 144, 152, 163, 169, 175, 185, 226]}}, "density_of_states": {"bin_width_cm-1": 20, "percent_of_modes": [4, 8, 11, 15, 11, 9, 10, 8, 11, 6, 2, 0], "percent_imaginary": 3.6}, "mean_frequency_cm-1": null, "zero_point_energy_meV_per_atom": null, "vibrational_entropy_J_per_K_mol_atoms": null, "isochoric_heat_capacity_J_per_K_mol_atoms": null}, "ground_state": {"method": "r²SCAN+rVV10", "program": "our DFT code", "energy_above_hull_meV_per_atom": 94, "magnetic_order": "none"}, "notes_on_the_results": {"notes": ["There are imaginary modes at 6 of the 8 wavevectors that were calculated. The lowest calculated mode is 24i cm⁻¹ at q = (1/2, 1/2, 1/2). It has 95% of its kinetic energy on Ag, and moves the atoms mostly along a. Ag moves furthest. So the crystal would probably distort at 0 K, unless zero-point motion prevents it. Heat can make such a structure stable, which harmonic phonons can't show.", "The sums over the modes don't count as values, since they need every mode to be real. With every imaginary mode, which is 3.6% of all, taken as a real one of the same size, the sums over the zone give a mean frequency of 100 cm⁻¹, a zero-point energy of 18.5 meV per atom, and at 298 K an entropy of 48.9 and a heat capacity of 24.3 J/(K·mol of atoms)."]}, "run_times": {"this_property": ["Our DFT code, r²SCAN+rVV10 single point, 78 runs: from 12 s (8 atoms, 256 k-points) to 2.0 min (16 atoms, 128 k-points) on 16 vCPUs, summing to 60 min.", "Our DFT code, r²SCAN DFPT permittivity and Born charges with their ground state (8 atoms, 96 k-points, further k-points of its own for the field's response): 83 s on 16 vCPUs (Intel Xeon).", "phonopy, phonon spectrum and thermal properties from given force constants (8 atoms): 2 s on 4 vCPUs (Intel Xeon).", "phonopy, phonon density of states from given force constants (8 atoms): 1 s on 4 vCPUs (Intel Xeon).", "phonopy, phonon dispersion from given force constants (8 atoms): 2 s on 4 vCPUs (Intel Xeon).", "Together these used 16 vCPU-hours."]}}